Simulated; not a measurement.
{"formula": "Pr3MnBi5", "space_group": "P6_3/mcm", "property": "relaxed structure and formation energy", "method": {"name": "r²SCAN+rVV10", "program": "our DFT code"}, "notes": ["A learned potential took the relaxation's first steps, and DFT finished it. No distortion of lower symmetry was looked for, except any that an order of spins or orbitals brings, so the crystal may be unstable against one.", "The values with spin–orbit coupling rest on a further run, with no atom moved and the spins started along c. All the others leave it out. The coupling's change in the states at the Fermi level is from a coarse mesh of k-points, which in our tests left it up to 0.06 per eV per atom off.", "The hull is built from a list of measured and predicted phases of these elements, in the same method. Most of those were relaxed by a learned potential and then loosely by DFT, which in a few left the potential's cell as it was.", "The states at the Fermi level are averaged over about 0.1 eV.", "A label such as Bi1 counts that element's sites, in the structure's order.", "Our list of phases has no other structure of this formula, so none was compared.", "Pr is calculated as trivalent, with its 4f electrons held in the core, so their moment and levels are left out. Its PAW file is pslibrary's, regenerated with an added f projector that was set by agreement with VASP.", "Holding 4f in the core leaves false steps in formation energy from one lanthanide to the next. The energy above the hull mostly cancels these steps. A frozen 4f shell overstates the lanthanides' contraction.", "Its values with spin–orbit coupling are our DFT code's without it, plus the changes that VASP finds in r²SCAN, since our DFT code can't add it with our PAW files that hold 4f electrons in the core.", "r²SCAN+rVV10 can give a metal moments that are too large, or that the real one lacks, and can choose the wrong order."], "structure": {"cell": {"a": 9.68, "c": 6.462}, "sites": [["Pr", "6g", 0.3785, 0, 0.25], ["Mn", "2b", 0, 0, 0], ["Bi", "4d", "1/3", "2/3", 0], ["Bi", "6g", 0.7444, 0, 0.25]], "relaxed_in": "r²SCAN+rVV10", "before_relaxation": {"source": "a measured one from the Crystallography Open Database", "space_group": "P6_3/mcm", "cell": {"a": 9.585, "c": 6.431}, "sites": [["Pr", "6g", 0.3812, 0, 0.25], ["Mn", "2b", 0, 0, 0], ["Bi", "4d", "1/3", "2/3", 0], ["Bi", "6g", 0.7398, 0, 0.25]]}}, "values": {"formation_energy_eV_per_atom": -0.755, "energy_above_hull_meV_per_atom": 69, "band_gap_eV": 0.0, "states_at_fermi_level_per_eV_per_atom": 0.37, "unenhanced_sommerfeld_coefficient_mJ_per_K2_per_mol_of_atoms": 0.88, "density_g_per_cm3": 9.64, "volume_Å3_per_atom": 29.13, "magnetic_order_without_4f_moments": "ferromagnetic", "kind_of_order_is_decided_in_this_method": true, "net_moment_without_4f_moments_μB_per_formula_unit": 3.89, "formation_energy_with_spin_orbit_eV_per_atom": -0.765, "band_gap_with_spin_orbit_eV": 0.0, "states_at_fermi_level_with_spin_orbit_per_eV_per_atom": 0.44, "dimensions_of_bonding": 3, "is_polar": false, "nearest_neighbours_Å": {"Mn–Bi": 2.96, "Bi–Bi": 3.23, "Pr–Bi": 3.24}, "neighbours": {"Pr": "9 Bi (2 at 3.24, 6 at 3.44 and 1 at 3.54 Å)", "Mn": "6 Bi at 2.96 Å and 2 Mn at 3.23 Å", "Bi1": "2 Bi at 3.23 Å and 6 Pr at 3.44 Å", "Bi2": "2 Mn at 2.96 Å and 5 Pr (2 at 3.24, 2 at 3.44 and 1 at 3.54 Å)"}, "shortest_distances_of_other_pairs_Å": {"Pr–Pr": 4.0}, "lowest_mixture_of_other_formulas": [{"formula": "PrBi", "space_group": "Fm-3m", "share_of_atoms": 0.667, "formation_energy_eV_per_atom": -1.219, "structure_is_from": "the Materials Project"}, {"formula": "MnBi", "space_group": "P6_3/mmc", "share_of_atoms": 0.222, "formation_energy_eV_per_atom": -0.05, "structure_is_from": "the Materials Project"}, {"formula": "Bi", "share_of_atoms": 0.111}], "energy_above_that_mixture_meV_per_atom": 69}, "measured": ["Measured at 193 K: a = 9.585 Å and c = 6.431 Å (Zelinska and Mar, Inorganic Chemistry, 2007; COD 4304074). The relaxed volume is 2.5% larger. In the measured cell, the relaxed fractional coordinates put every atom within 0.05 Å of its measured place.", "Measured: volume 28.43 Å³/atom (193 K, diffraction)."], "notes_on_the_results": {"notes": ["The formation energy is relative to double hcp Pr, antiferromagnetic δ-Mn (lower in r²SCAN+rVV10 than its usual form) and rhombohedral Bi.", "The relaxed crystal is itself among the listed phases, one from the Materials Project, and the Materials Project or the COD lists a sample in its space group."], "on_the_method": {"known_error": "On compounds with a large volume per atom in our tests, it missed measured formation enthalpies by 0.06 eV per atom and volumes by 1.7% on average. Its competing phases and elements may have used any of our builds. Put on one zero, their energies agreed within 0.13 meV per atom in nine of ten, but about one magnetic run in fifty ended in another state."}}, "run_times": {"relaxation_and_ground_state": ["The learned potential PET-OMat, first guess at the structure, which DFT may not use (18 atoms): 7 s on 4 vCPUs (Intel Xeon).", "Our DFT code, r²SCAN+rVV10 single point (18 atoms, 36 k-points, spin-polarised): 29 s on 4 vCPUs (AMD EPYC).", "Our DFT code, r²SCAN+rVV10 single point, 12 runs (spin-polarised): from 11 s (18 atoms, 96 k-points, light settings) to 3.4 min (72 atoms, 96 k-points) on 16 vCPUs (AMD EPYC), summing to 10 min.", "Our DFT code, r²SCAN+rVV10 relaxation, 6 runs (spin-polarised): from 27 s (18 atoms, 96 k-points, 4 steps) to 91 s (36 atoms, 108 k-points, 5 steps) on 16 vCPUs (AMD EPYC), summing to 4.6 min.", "Our DFT code, r²SCAN+rVV10 relaxation (72 atoms, 96 k-points, spin-polarised, 5 steps): 4.0 min on 32 vCPUs (AMD EPYC).", "Our DFT code, r²SCAN+rVV10 single point with band energies (18 atoms, 384 k-points, bands at 68 k-points, spin-polarised): 66 s on 16 vCPUs (AMD EPYC)."]}}